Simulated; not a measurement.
{"material": "amorphous As₂Te₃", "nominal_atomic_percent": {"As": 40.0, "Te": 60.0}, "how_its_cells_were_made": "A learned potential (a NEP) cooled 6 melts of about 100 atoms (starting temperature 1200 K) at 0.7 K/ps, under 0.3 GPa, and another, PET-MAD, annealed them. VASP, in r²SCAN+rVV10 without spin, then relaxed each glass's atoms and volume at 0 K. The melts were cooled under a load, which was chosen to bring six trial glasses near their measured densities. So fast a quench leaves more disorder than a real glass has, and the composition may really crystallise or unmix.", "cell": "Number 3 of 6. One cell's values scatter about the glass's.", "atoms_in_the_cell": {"As": 40, "Te": 60}, "structure": {"method": "A learned potential's quench, last relaxed in r²SCAN+rVV10 by our DFT code.", "cubic_cell_side_angstrom": 14.923, "positions_angstrom": {"As": [[2.21, 4.13, 12.44], [5.45, 7.29, 8.18], [13.85, 9.34, 8.81], [14.68, 6.46, 11.62], [1.34, 11.16, 7.0], [2.3, 1.95, 13.59], [8.87, 12.33, 13.15], [7.65, 7.83, 9.2], [4.53, 1.24, 4.59], [6.1, 14.79, 6.03], [5.02, 3.23, 10.34], [1.25, 11.8, 11.53], [12.46, 2.08, 4.17], [4.42, 12.93, 6.21], [11.42, 14.75, 11.61], [9.05, 7.47, 7.16], [11.95, 2.43, 7.18], [5.32, 5.86, 0.93], [14.35, 4.81, 14.65], [11.49, 1.32, 2.01], [14.57, 7.25, 13.96], [0.92, 8.77, 7.46], [9.39, 4.3, 5.19], [2.96, 10.47, 12.76], [2.56, 3.34, 10.1], [10.5, 10.58, 3.61], [14.18, 13.89, 3.42], [5.79, 3.83, 2.27], [10.49, 4.36, 7.43], [14.59, 1.36, 9.63], [2.2, 11.22, 0.09], [5.17, 9.66, 0.76], [5.18, 0.88, 11.3], [14.65, 4.03, 12.3], [3.4, 13.8, 8.31], [10.64, 0.5, 6.31], [14.88, 2.01, 4.84], [7.37, 8.92, 1.71], [4.97, 11.88, 12.5], [5.79, 11.93, 14.82]], "Te": [[2.64, 0.18, 11.64], [3.29, 2.31, 6.73], [12.05, 6.41, 11.26], [8.91, 1.76, 4.81], [11.44, 12.7, 13.31], [12.68, 7.76, 2.38], [10.14, 7.98, 3.6], [2.26, 7.61, 14.19], [11.75, 4.57, 4.0], [7.97, 14.69, 12.77], [12.15, 2.36, 9.76], [14.2, 8.36, 5.43], [5.67, 4.98, 4.6], [14.46, 9.78, 11.37], [0.53, 0.25, 1.39], [10.86, 2.92, 13.45], [5.71, 9.78, 7.3], [10.69, 9.58, 7.39], [1.65, 2.5, 2.83], [4.25, 10.67, 3.04], [11.81, 13.68, 2.4], [14.07, 14.58, 11.55], [3.72, 13.34, 0.6], [3.94, 7.46, 10.32], [2.91, 14.12, 4.42], [8.67, 11.19, 1.77], [0.01, 12.26, 14.05], [0.15, 11.43, 3.0], [14.68, 14.9, 7.35], [8.37, 4.06, 1.93], [1.2, 7.3, 3.64], [9.42, 11.51, 5.86], [8.51, 11.29, 10.66], [5.69, 4.7, 13.51], [2.77, 4.71, 5.18], [7.27, 8.36, 5.51], [8.97, 14.72, 8.22], [8.45, 7.54, 14.6], [5.81, 3.08, 7.85], [6.39, 0.17, 1.89], [10.91, 13.23, 9.49], [8.38, 1.56, 0.4], [6.33, 9.77, 11.72], [13.95, 12.23, 7.83], [10.44, 9.34, 13.87], [3.52, 8.52, 4.59], [12.65, 6.97, 8.53], [5.71, 13.98, 9.48], [0.02, 4.16, 6.26], [2.22, 5.7, 9.01], [8.66, 3.52, 9.18], [4.86, 2.19, 14.25], [13.48, 10.19, 1.13], [10.46, 9.11, 11.15], [2.71, 5.54, 1.13], [7.19, 13.46, 3.97], [8.41, 5.81, 10.7], [2.94, 11.29, 9.11], [11.74, 5.34, 14.51], [13.07, 1.5, 14.83]]}}, "density": {"method": "The volume that VASP's r²SCAN+rVV10 gave after the learned potential's quench.", "known_error": "It was about 4% under the measured density in 32 chalcogenide glasses and films.", "g_per_cm3": 5.32}, "thermal_conductivity": {"method": "Calculated by the harmonic theory of Allen and Feldman, in r²SCAN+rVV10 without spin, by our plane-wave PAW DFT code. That relaxed the cell's atoms again at its volume, to 0.003 eV/Å, and found its force constants by perturbation theory, at 300 eV and Γ. They were interpolated to 4×4×4 wavevectors, with the long-ranged forces of the Born charges. A mode's diffusivity sums its couplings to the others by the heat flux, and we gave that sum's delta function a Gaussian's standard deviation of 0.29 meV, which is four spacings of the lower half of the modes. The modes have Bose–Einstein statistics, and the structure is frozen at every temperature. Anharmonicity, the long free paths of sound waves, any electrons' heat and a film's interfaces are left out.", "known_error": "It usually reads low, and it failed its check on changes. For about 35 chalcogenide glasses and films at room temperature, it gave a median of about 0.75 of the measured value, and 0.6 to 1.15 for eight in ten. Most bulk selenides read about 0.7, as did Ge₂Sb₂Te₅, the best-measured film, while one laboratory's films and two Te-rich glasses mostly read high. It followed the changes among bulk Ge–Ga–Se glasses, but among like tellurides it did worse than assuming none. Other temperatures are unchecked, and many such glasses soften or crystallise below 600 K.", "at_300_k_w_per_m_k": 0.122, "along_x_y_and_z_at_300_k_w_per_m_k": [0.127, 0.108, 0.131], "by_temperature_w_per_m_k": {"100 K": 0.116, "150 K": 0.119, "200 K": 0.121, "250 K": 0.122, "300 K": 0.122, "400 K": 0.122, "500 K": 0.123, "600 K": 0.123}}, "dielectric_response": {"method": "Perturbation theory in r²SCAN+rVV10 by our DFT code, on one shifted k-point, with the ions' part from the harmonic modes at Γ. One soft mode can dominate that part in a cell.", "known_error": "These weren't checked against measurements, and defect levels in a quenched cell's gap can inflate them. In 99 chalcogenide cells the electronic constant was a median 6% above that of a method in VASP, and the static one 9%. In this cell, the program warned that the k-points may be too few for this response.", "electronic_dielectric_constant": 15.5, "static_dielectric_constant": 24.5, "mean_born_charges_e": {"As": 0.73, "Te": -0.48}}, "run_times": ["r²SCAN+rVV10 relaxation, perturbation theory with a field and Allen–Feldman sums in our DFT code (100 atoms): 2,978 s on 16 vCPUs (AMD EPYC)."]}